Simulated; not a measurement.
{"formula": "Cu2HgGeTe3S", "space_group": "Cm", "property": "Seebeck coefficient against doping and temperature", "of": {"carriers": "holes"}, "method": {"name": "Boltzmann equation at a constant relaxation time, on HSE06's bands with spin–orbit coupling, as our own script fitted them to its levels and r²SCAN's", "program": "The DFT code and BoltzTraP2 26.3.1", "known_error": "In our tests on five undoped semimetals at 300 K, it had the wrong sign in two, and missed the measured coefficients by 8 to 79 μV/K, while it gave another, Fe₂VAl, a false gap of about 1 eV. In later tests with the DFT code on ScAs and WSi₂, whose bands overlap by over 1 eV, it had the right signs, and missed their small coefficients by up to 7 μV/K. Our only test on a doped crystal whose bands overlap by over 0.1 eV in r²SCAN was Cu₃SbSe₄, which is really a semiconductor, and there it missed measured coefficients by up to 370 μV/K."}, "notes": ["BoltzTraP2 interpolated the bands from 546 k-points that symmetry leaves distinct, and misses further points near the edges by about 4 meV.", "The undoped values hang on the gap, and the coefficient above all on the assumption that electrons and holes have the same relaxation time. At 300 K they hold only for a perfect crystal, since a real one's defects can outnumber so few carriers.", "Each mass is that of one parabolic band with as many holes and the same conductivity or Seebeck coefficient. Those are of the holes alone, and count the undoped crystal's own among them.", "The values without an axis are for grains of all orientations side by side. In so low a symmetry the axes are the conductivity's principal ones, which are found anew at each doping and temperature.", "While one sign of carrier conducts, the coefficient depends on how the relaxation time changes with energy, and not on its length. The second set of values has scattering in proportion to the density of states, which in doped crystals missed measurements by more, nearly always falling short, and sometimes had the wrong sign.", "Doping only moves the Fermi level in the static crystal's bands, which is crude at 10²¹ per cm³. Phonon drag and polarons are left out, and whether the crystal can be so doped or so heated isn't calculated.", "The remaining notes are on the crystal's structure and ground state.", "r²SCAN+rVV10 puts Cu's and Ag's filled d levels too high, so such a compound's gap is typically 0.6 to 1.1 eV too narrow, and can close."], "caution": "Some of these results are doubtful; see the notes after them.", "structure": {"cell": {"a": 8.453, "b": 8.495, "c": 7.092, "beta": 125.67}, "sites": [["Cu", "4b", 0, 0.2237, 0], ["Hg", "2a", 0.4859, 0, 0.4676], ["Ge", "2a", 0.0084, 0, 0.462], ["Te", "2a", 0.6251, 0, 0.1884], ["Te", "4b", 0.1319, 0.2347, 0.7537], ["S", "2a", 0.0987, 0, 0.2137]], "relaxed_in": "r²SCAN+rVV10", "starting_structure": "a calculated one from the Open Quantum Materials Database"}, "values": {"net_doping_per_cm3": [1e+18, 1e+19, 1e+20, 1e+21], "seebeck_coefficient_microvolt_per_K": {"300 K": [355, 182, 72, 39], "600 K": [118, 288, 150, 76], "900 K": [-65, 193, 215, 106]}, "seebeck_coefficient_with_scattering_by_density_of_states_microvolt_per_K": {"300 K": [266, 97, 16, 7], "600 K": [-139, 162, 55, 16], "900 K": [-182, -72, 87, 26]}, "seebeck_coefficient_by_axis_microvolt_per_K": {"best conducting": {"300 K": [350, 176, 64, 32], "600 K": [227, 280, 136, 64], "900 K": [-5, 239, 197, 93]}, "second": {"300 K": [351, 176, 78, 46], "600 K": [40, 289, 163, 87], "900 K": [-104, 163, 232, 118]}, "third": {"300 K": [387, 214, 87, 43], "600 K": [-14, 312, 172, 82], "900 K": [-109, 131, 238, 116]}}, "conductivity_over_relaxation_time_1e18_per_ohm_m_s": {"300 K": [0.094, 0.84, 5.8, 43], "600 K": [0.15, 0.67, 5.3, 41], "900 K": [0.71, 0.81, 4.9, 39]}, "conductivity_over_relaxation_time_by_axis_1e18_per_ohm_m_s": {"best conducting": {"300 K": [0.18, 1.6, 9.8, 58], "600 K": [0.22, 1.2, 8.7, 55], "900 K": [0.88, 1.2, 7.7, 51]}, "second": {"300 K": [0.068, 0.6, 4.0, 38], "600 K": [0.13, 0.48, 3.9, 37], "900 K": [0.64, 0.65, 3.8, 36]}, "third": {"300 K": [0.036, 0.36, 3.4, 33], "600 K": [0.11, 0.36, 3.3, 32], "900 K": [0.6, 0.57, 3.3, 31]}}, "undoped_seebeck_coefficient_microvolt_per_K": {"300 K": -133, "600 K": -108, "900 K": -98}, "undoped_seebeck_coefficient_with_scattering_by_density_of_states_microvolt_per_K": {"300 K": -355, "600 K": -235, "900 K": -186}, "undoped_seebeck_coefficient_by_axis_microvolt_per_K": {"best conducting": {"300 K": 86, "600 K": -17, "900 K": -52}, "second": {"300 K": -261, "600 K": -170, "900 K": -132}, "third": {"300 K": -328, "600 K": -174, "900 K": -126}}, "undoped_conductivity_over_relaxation_time_1e18_per_ohm_m_s": {"300 K": 0.0037, "600 K": 0.16, "900 K": 0.74}, "undoped_conductivity_over_relaxation_time_by_axis_1e18_per_ohm_m_s": {"best conducting": {"300 K": 0.0047, "600 K": 0.19, "900 K": 0.9}, "second": {"300 K": 0.0037, "600 K": 0.15, "900 K": 0.68}, "third": {"300 K": 0.0028, "600 K": 0.13, "900 K": 0.63}}, "undoped_carriers_of_each_sign_per_cm3": {"300 K": 1.4e+16, "600 K": 7.2e+17, "900 K": 3.9e+18}, "fermi_level_below_the_valence_band_top_eV": {"300 K": [-0.04, 0.03, 0.16, 0.43], "600 K": [-0.14, -0.03, 0.13, 0.41], "900 K": [-0.19, -0.11, 0.08, 0.39]}, "conductivity_mass_in_electron_masses": {"300 K": [0.3, 0.33, 0.49, 0.65], "600 K": [0.41, 0.43, 0.53, 0.68], "900 K": [0.51, 0.52, 0.58, 0.72]}, "seebeck_mass_in_electron_masses": {"300 K": [0.34, 0.38, 0.53, 1.3], "600 K": [0.48, 0.5, 0.66, 1.3], "900 K": [0.67, 0.68, 0.81, 1.3]}, "highest_power_factor_over_relaxation_time_1e10_W_per_m_K2_s": {"300 K": 6.7, "600 K": 24, "900 K": 44}, "doping_at_that_power_factor_per_cm3": {"300 K": 8e+20, "600 K": 1e+21, "900 K": 1e+21}, "seebeck_coefficient_at_that_power_factor_microvolt_per_K": {"300 K": 44, "600 K": 76, "900 K": 106}, "with_a_coefficient_of_at_least_100_microvolt_per_K": {"highest_power_factor_over_relaxation_time_1e10_W_per_m_K2_s": {"300 K": 3.2, "600 K": 20}, "doping_at_that_power_factor_per_cm3": {"300 K": 3e+19, "600 K": 5e+20}, "seebeck_coefficient_at_that_power_factor_microvolt_per_K": {"300 K": 114, "600 K": 101}}, "gap_of_these_bands_eV": 0.27}, "ground_state": {"method": "r²SCAN+rVV10", "program": "dft", "energy_above_hull_meV_per_atom": 36, "magnetic_order": "none"}, "notes_on_the_results": {"notes": ["The bands are r²SCAN's, corrected by a fit to HSE06's own levels at 52 k-points. Near the edges the fit misses a point that is left out of it by about 17 meV, on average.", "The bands have a gap of 0.27 eV, against an overlap of 0.20 eV in r²SCAN with spin–orbit coupling. HSE06 was made self-consistent on a thin k-mesh, which can widen a narrow gap by about 0.05 eV.", "Within 0.3 eV of their top, the valence bands have maxima at Γ (one valley). Near the valence band's top the fit misses one of HSE06's own levels by 52 meV, so a valley there may be only the fit's, and the holes' masses and coefficients may be well off.", "If the real crystal has a gap, even HSE06 may leave it too narrow or closed, since the structure was relaxed without one, which can move the bonds that set it.", "The undoped crystal's own electrons and holes change the coefficient by 10 μV/K or more up to 10¹⁹ per cm³ at 600 K and up to 10¹⁹ at 900 K, and the second set's often at heavier doping and lower temperature too. Those values, of which some even have their sign reversed, hang on the gap, and on giving electrons and holes the same relaxation time.", "The highest power factor is sought among the dopings of 10¹⁷ to 10²¹ per cm³ that give the coefficient the carriers' own sign, and leave the Fermi level within 0.5 eV of the gap. At 600 and 900 K it is still rising at one of those limits. At 300 and 600 K its coefficient is under 100 μV/K in size, so the carriers' own conduction of heat would leave a poor thermoelectric."]}, "run_times": {"this_property": ["r²SCAN single point, 2 runs (8 atoms): 11 s (48 k-points) and 28 s (420 k-points) on 4 vCPUs.", "r²SCAN single point with band energies, 3 runs (8 atoms, 245 k-points): from 20 s (bands at 15 k-points) to 2.5 min (bands at 294 k-points) on 4 vCPUs, summing to 3.5 min.", "r²SCAN+SOC single point with band energies, 12 runs (8 atoms, 245 k-points): from 32 s (bands at 6 k-points) to 62 s (bands at 88 k-points) on 16 vCPUs (AMD EPYC), summing to 10 min.", "Gaussian-process model of a hybrid's correction to the bands, 4 runs: 3 to 5 s each on 4 vCPUs (AMD EPYC), summing to 16 s.", "HSE06+SOC single point with band energies, 3 runs (8 atoms, 16 k-points, light settings): from 2.1 min (bands at 13 k-points) to 2.9 min (bands at 18 k-points) on 16 vCPUs (AMD EPYC), summing to 7.2 min.", "BoltzTraP2, band interpolation and Boltzmann transport (8 atoms, 8 bands, 546 irreducible k-points): 27 s on 4 vCPUs (AMD EPYC).", "BoltzTraP2, band interpolation and search for valleys (8 atoms, 8 bands, 546 irreducible k-points): 22 s on 4 vCPUs (AMD EPYC).", "Together these used 4.9 vCPU-hours."]}}